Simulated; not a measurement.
{"formula": "Y4SbAs2", "space_group": "Cmcm", "property": "magnetic ground state among collinear orders", "method": {"name": "r²SCAN+rVV10", "program": "dft", "known_error": "On metals with no moment on V to Ni or in an f shell in our tests, it told rightly whether a magnet has a net moment or is an antiferromagnet in 4 of 7, gave moments to 7 of 18 that have no magnetic order, and made weak magnets' moments several times too large. Its competing phases and elements may have used any of our builds. Put on one zero, their energies agreed within 0.13 meV per atom in nine of ten, but about one magnetic run in fifty ended in another state."}, "notes": ["The moments are spins alone, and a site's is that within a sphere whose radius is about 0.4 of its atom's shortest bond.", "A label such as Y2 counts that element's sites, in the structure's order.", "The values leave out spin–orbit coupling."], "caution": "Some of these results are doubtful; see the notes after them.", "values": {"magnetic_order": "antiferromagnetic", "kind_of_order_is_decided_in_this_method": true, "net_moment_μB_per_formula_unit": 0.0, "site_moments_μB": {"Y2": [0.05, -0.05], "Y3": [0.07, -0.07]}, "list_of_orders": [{"order": "the ground state's order", "energy_meV_per_magnetic_atom": -6.2}, {"order": "parallel spins", "energy_meV_per_magnetic_atom": 0}, {"order": "no moments", "energy_meV_per_magnetic_atom": 4.3}]}, "structure": {"cell": {"a": 4.142, "b": 13.432, "c": 13.597}, "sites": [["Y", "4a", 0, 0, 0], ["Y", "4c", 0, 0.4429, 0.25], ["Y", "8f", 0, 0.2669, 0.6194], ["Sb", "4c", 0, 0.1083, 0.25], ["As", "8f", 0, 0.3656, 0.0606]], "relaxed_in": "r²SCAN+rVV10", "starting_structure": "a calculated one from the Alexandria database"}, "ground_state": {"method": "r²SCAN+rVV10", "program": "dft", "energy_above_hull_meV_per_atom": 41}, "notes_on_the_results": {"notes": ["By their coarse meshes of k-points, the list's energies can be several meV off.", "Spins are parallel out to 3.55 Å, and opposed in all of the Y3–Y3 pairs at 3.88 Å and in none of the Y2–Y3 pairs at 3.92 Å. Only some starts reach its moments, and DFT often gives such a metal moments that the real one lacks, so this one's may not be real.", "This is the lowest state found from seven collinear starts. The list's distances and energies, per magnetic atom, are from rougher runs with fewer k-points, on the structure relaxed from parallel spins. With the two compared states relaxed and with the full k-points, this state lies 6.7 meV per magnetic atom below parallel spins. Most of the moment lies outside the spheres of the atoms that count as magnetic, so these energies aren't couplings between those atoms' spins. The atoms that count as magnetic here are 3/4 of the Y."]}}